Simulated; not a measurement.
{"material": "amorphous SiO₂/largely crystalline HfO₂ with an oxide layer of 75% In and 25% Ho", "family": "dipole layers between amorphous silica and largely crystalline hafnia", "design": {"dopant": "Ho", "codopant": "In", "share": 75}, "added_cations_1e14_per_cm2": {"Ho": 1.81, "In": 5.44}, "method": "Learned potentials made this structure. NEP89 quenched the two films, and PET-MAD relaxed them, and then, with every mass set to 25 u, melted the middle of the stack at 5000 K, held it at 3200 K for 4.5 ps, cooled it to 1400 K in 9 ps and then to 100 K, and relaxed it. r²SCAN in our DFT code at 500 eV (PAW, Γ point, dipole correction) then relaxed it for up to 12 steps, towards 0.12 eV/Å. Atoms tagged 0 stayed where the potentials put them, and those tagged 2 moved as one body. The undoped stacks' and crystalline oxides' values were calculated beforehand in our DFT code, with the same PAW files. A threshold shift is the vacuum step of a blank, which is the same stack with a layer of HfO₂, less this stack's. The learned potential is poor for open 4f shells, so it melted Y in place of Ho, and only the DFT relaxation tells the two apart. There Ho is trivalent, with its 4f electrons held in the core, so their levels are left out of the gap.", "check_against_measurements": "This method missed its check: for six elements, differences between mean shifts were 0.32 V off, where 0.25 was allowed and predicting no change gives 0.44. That supports a large change's direction, and not its size. The other quantities are unchecked. No measured shift was compared for Ho. No measured shift was compared for In.", "limits": "There is no silicon channel, gate metal or fixed charge, and the layer was put at the interface by hand. The potentials have no explicit long-range electrostatics. PET-MAD's energies favour large dipoles more than r²SCAN's do, so it probably exaggerates differences between layers. The slab's free faces can set its gap. The melt's height is fixed by an assumed volume for each oxide, which the added thickness mostly repeats.", "note": "This is one small glass. Its step scatters from glass to glass by 0.6 to 1.2 V, depending on the layer, so only the mean of many is a prediction. A state's shares are as our DFT code divides it among the atoms, and another division would give other shares.", "caution": "Some of these results are doubtful; see the notes after them.", "zero_of_the_shifts": "The blank only adds HfO₂ to HfO₂, which should shift nothing, yet its vacuum step lies 0.26 ± 0.05 V from that of the stack with no layer, for an unknown cause. So the zero of these shifts is unsure by about that much, and those from the blank were mostly more negative than the measured ones. This layer's mean shift is negative from the blank and positive from the stack with no layer, so the calculation doesn't show which way it moves a threshold.", "threshold_shift_of_all_cells_V": {"mean": -0.193, "standard_error": 0.067, "cells": 126, "mean_from_the_stack_with_no_layer": 0.059}, "r2SCAN": {"vacuum_step_hafnia_less_silica_eV": 0.15, "slab_gap_eV": 2.739, "highest_filled_state_shares": {"Si": 0.0, "O": 0.95, "Hf": 0.05, "In": 0.0, "Ho": 0.0}, "lowest_empty_state_shares": {"Si": 0.02, "O": 0.54, "Hf": 0.06, "In": 0.37, "Ho": 0.02}, "threshold_shift_V": -2.242, "largest_force_left_eV_per_angstrom": 0.091, "dopants": {"Ho": {"effective_coordination_number": 5.65, "oxygen_bond_angstrom": 2.253, "share_of_its_oxygens_on_Si": 0.27, "share_of_its_oxygens_on_Hf": 0.73}, "In": {"effective_coordination_number": 4.7, "oxygen_bond_angstrom": 2.116, "share_of_its_oxygens_on_Si": 0.58, "share_of_its_oxygens_on_Hf": 0.5}}, "Si_O_Si_bridges": 39, "oxygens_on_one_Si": 18, "O_O_bonds": 0}, "structure_from_the_learned_potentials": {"cell_angstrom": [10.5, 10.5, 29.0], "elements": "Si O Si Si Si O O O O Si O O Si O O O O O Si O O Si O O Si Si O Si O Si O O O O Si O O Si O Si O O O Si Si O Si Si Si O Si O O O Si O O O O O O O O Si O O O O O Si O O O Hf Hf Hf Hf Hf Hf O Hf O Hf O O O O O Hf Hf O O O O Hf O O O Hf O O O O O Hf O O O O Hf Hf Hf Hf O O O O O O O O Hf O Hf O O O Hf O O O O Hf O O O O Hf O Hf O O Hf O O In O O In O O O In O O In O In In O O Ho O Ho", "tags": "11110110001110111110001100100110001001000111100100111100011001000011011112122121111121212221122221111212121121221211221111211221112211222222122211111111111111111111", "positions_angstrom": [[6.265, 6.391, 14.026], [1.444, 0.769, 14.374], [5.06, 1.271, 16.471], [2.294, 7.338, 9.494], [8.864, 7.868, 6.369], [10.406, 9.864, 11.743], [1.479, 6.307, 10.434], [5.533, 2.681, 6.707], [7.373, 4.471, 6.067], [2.384, 2.802, 8.922], [3.315, 9.329, 12.818], [9.199, 3.614, 10.304], [5.713, 6.513, 11.087], [10.433, 10.126, 8.598], [4.661, 9.975, 10.445], [8.795, 0.775, 9.944], [8.838, 8.492, 10.207], [3.216, 1.616, 9.648], [7.942, 7.438, 9.414], [9.747, 3.645, 5.418], [7.304, 3.575, 8.511], [9.928, 2.061, 5.798], [4.77, 5.884, 14.582], [5.926, 8.02, 13.984], [4.35, 5.27, 8.827], [6.373, 3.944, 7.217], [2.514, 8.649, 10.401], [0.784, 9.171, 7.586], [3.167, 4.187, 8.708], [1.276, 6.0, 12.031], [0.66, 4.512, 12.01], [6.188, 0.344, 5.688], [8.029, 0.079, 7.533], [1.421, 7.861, 8.271], [0.123, 3.309, 11.095], [2.064, 2.247, 7.459], [4.922, 0.519, 8.041], [5.335, 2.058, 12.084], [10.311, 8.581, 6.448], [8.949, 4.845, 6.2], [3.718, 6.763, 8.906], [0.208, 6.947, 12.846], [5.181, 2.812, 17.078], [8.574, 4.46, 9.079], [4.635, 0.856, 9.601], [1.906, 10.106, 6.902], [2.13, 1.106, 6.326], [9.021, 9.9, 10.958], [5.07, 1.144, 6.54], [5.334, 5.141, 7.558], [3.795, 8.953, 11.297], [4.547, 7.537, 11.678], [5.645, 1.788, 10.465], [8.29, 5.895, 9.745], [7.746, 10.481, 5.928], [3.649, 1.097, 5.742], [9.071, 6.394, 5.694], [5.164, 5.216, 10.259], [5.374, 0.611, 12.944], [9.815, 1.931, 7.427], [0.899, 1.515, 5.327], [3.815, 2.5, 12.395], [9.45, 4.824, 7.756], [9.256, 0.728, 8.366], [8.181, 7.773, 7.854], [7.981, 8.925, 5.488], [3.7, 1.249, 15.608], [7.802, 10.246, 11.996], [8.751, 1.072, 5.21], [0.237, 7.252, 14.441], [6.443, 7.513, 10.028], [1.104, 3.002, 9.858], [1.779, 7.635, 14.949], [7.064, 9.266, 23.36], [6.026, 3.16, 18.867], [8.814, 6.682, 22.261], [5.312, 1.43, 22.259], [2.938, 9.976, 19.637], [5.312, 6.679, 22.262], [6.337, 1.214, 15.476], [7.142, 0.16, 19.538], [8.231, 7.172, 17.414], [9.154, 8.938, 16.777], [10.151, 5.499, 18.198], [1.811, 0.06, 23.73], [1.189, 9.099, 19.851], [0.067, 5.273, 21.782], [6.63, 8.8, 19.001], [0.063, 9.268, 23.361], [1.812, 6.68, 22.266], [0.059, 0.022, 21.777], [8.944, 3.408, 16.214], [1.901, 1.14, 20.121], [3.561, 0.017, 21.775], [0.063, 4.016, 23.363], [7.064, 2.543, 21.971], [1.81, 2.866, 23.786], [5.388, 6.674, 20.225], [8.259, 1.593, 16.198], [3.95, 8.511, 15.754], [8.795, 6.932, 20.121], [8.814, 8.117, 23.788], [5.431, 6.564, 17.607], [5.312, 0.058, 23.732], [7.033, 6.663, 19.081], [0.064, 7.798, 21.971], [2.265, 3.456, 16.765], [10.16, 6.054, 15.341], [8.811, 0.059, 23.736], [2.392, 8.172, 16.999], [8.814, 1.43, 22.261], [3.563, 9.266, 23.359], [0.087, 7.266, 19.341], [1.812, 8.12, 23.79], [3.612, 8.264, 18.73], [7.36, 1.606, 18.057], [7.065, 0.016, 21.775], [3.562, 7.792, 21.974], [1.767, 6.438, 20.067], [0.406, 7.994, 17.437], [9.839, 0.35, 16.32], [3.652, 7.543, 13.928], [0.062, 2.55, 21.968], [8.699, 5.378, 16.48], [4.378, 4.368, 18.898], [7.064, 7.793, 21.972], [8.81, 5.308, 23.733], [3.681, 6.219, 19.355], [8.772, 1.214, 20.22], [7.276, 4.683, 18.445], [5.313, 2.866, 23.785], [3.559, 5.265, 21.779], [0.005, 0.455, 19.603], [0.232, 1.981, 18.26], [7.06, 5.267, 21.777], [3.562, 2.543, 21.972], [5.311, 5.308, 23.735], [3.561, 4.015, 23.363], [8.814, 2.867, 23.788], [1.81, 1.432, 22.257], [10.207, 2.14, 12.116], [5.313, 8.117, 23.786], [7.063, 4.014, 23.361], [1.812, 5.309, 23.742], [7.335, 9.388, 16.011], [10.263, 10.489, 13.654], [2.708, 6.197, 17.469], [8.491, 1.003, 14.143], [8.196, 1.936, 12.148], [6.564, 2.991, 12.541], [6.48, 6.018, 12.431], [5.045, 0.141, 17.641], [0.827, 3.93, 18.099], [5.611, 1.489, 20.053], [2.628, 6.176, 12.869], [6.823, 10.016, 13.981], [7.368, 5.806, 15.018], [3.306, 0.888, 13.57], [5.615, 8.628, 17.1], [9.859, 8.613, 14.741], [9.18, 9.65, 18.71], [4.115, 4.778, 16.573], [2.211, 10.173, 17.694], [1.555, 1.341, 16.473]]}, "structure_after_r2SCAN": {"cell_angstrom": [10.5, 10.5, 29.0], "elements": "Si O Si Si Si O O O O Si O O Si O O O O O Si O O Si O O Si Si O Si O Si O O O O Si O O Si O Si O O O Si Si O Si Si Si O Si O O O Si O O O O O O O O Si O O O O O Si O O O Hf Hf Hf Hf Hf Hf O Hf O Hf O O O O O Hf Hf O O O O Hf O O O Hf O O O O O Hf O O O O Hf Hf Hf Hf O O O O O O O O Hf O Hf O O O Hf O O O O Hf O O O O Hf O Hf O O Hf O O In O O In O O O In O O In O In In O O Ho O Ho", "tags": "11110110001110111110001100100110001001000111100100111100011001000011011112122121111121212221122221111212121121221211221111211221112211222222122211111111111111111111", "positions_angstrom": [[6.334, 6.753, 13.948], [1.585, 1.017, 14.222], [5.152, 1.783, 16.293], [2.346, 7.43, 9.49], [8.864, 7.868, 6.369], [10.416, 9.964, 11.718], [1.545, 6.477, 10.497], [5.533, 2.681, 6.707], [7.373, 4.471, 6.067], [2.384, 2.802, 8.922], [3.396, 9.57, 12.686], [9.232, 3.685, 10.304], [5.692, 6.604, 11.044], [10.433, 10.126, 8.598], [4.841, 10.088, 10.437], [8.803, 0.83, 9.928], [8.807, 8.533, 10.225], [3.179, 1.587, 9.652], [7.928, 7.476, 9.413], [9.747, 3.645, 5.418], [7.304, 3.575, 8.511], [9.928, 2.061, 5.798], [4.85, 6.251, 14.519], [5.988, 8.362, 13.832], [4.35, 5.27, 8.827], [6.373, 3.944, 7.217], [2.639, 8.83, 10.234], [0.784, 9.171, 7.586], [3.167, 4.187, 8.708], [1.312, 6.161, 12.085], [0.695, 4.662, 11.997], [6.188, 0.344, 5.688], [8.029, 0.079, 7.533], [1.421, 7.861, 8.271], [0.184, 3.442, 11.094], [2.064, 2.247, 7.459], [4.922, 0.519, 8.041], [5.391, 2.402, 11.9], [10.311, 8.581, 6.448], [8.949, 4.845, 6.2], [3.718, 6.763, 8.906], [0.23, 7.136, 12.827], [5.291, 3.325, 16.884], [8.559, 4.492, 9.078], [4.658, 0.936, 9.574], [1.906, 10.106, 6.902], [2.13, 1.106, 6.326], [9.023, 9.944, 10.967], [5.07, 1.144, 6.54], [5.334, 5.141, 7.558], [3.873, 9.099, 11.207], [4.516, 7.636, 11.599], [5.631, 2.003, 10.29], [8.262, 5.927, 9.734], [7.746, 10.481, 5.928], [3.649, 1.097, 5.742], [9.071, 6.394, 5.694], [5.166, 5.262, 10.264], [5.446, 0.981, 12.804], [9.815, 1.931, 7.427], [0.899, 1.515, 5.327], [3.885, 2.862, 12.224], [9.45, 4.824, 7.756], [9.256, 0.728, 8.366], [8.181, 7.773, 7.854], [7.981, 8.925, 5.488], [3.797, 1.745, 15.421], [7.801, 10.366, 11.949], [8.751, 1.072, 5.21], [0.289, 7.584, 14.393], [6.405, 7.568, 9.938], [1.117, 3.093, 9.838], [1.828, 8.039, 14.84], [7.212, 9.912, 23.162], [6.18, 3.679, 18.652], [8.962, 7.328, 22.063], [5.459, 2.076, 22.06], [3.056, 10.552, 19.448], [5.46, 7.325, 22.064], [6.427, 1.683, 15.303], [7.315, 0.718, 19.363], [8.332, 7.677, 17.266], [9.24, 9.412, 16.643], [10.25, 5.98, 18.138], [1.959, 0.706, 23.532], [1.3, 9.676, 19.648], [0.215, 5.919, 21.584], [6.762, 9.353, 18.854], [0.211, 9.914, 23.163], [1.96, 7.326, 22.068], [0.207, 0.668, 21.579], [9.046, 3.857, 16.044], [2.037, 1.724, 19.9], [3.708, 0.663, 21.576], [0.211, 4.662, 23.165], [7.212, 3.189, 21.773], [1.958, 3.512, 23.588], [5.513, 7.29, 20.046], [8.367, 2.049, 15.99], [4.022, 8.963, 15.587], [8.924, 7.553, 19.948], [8.962, 8.763, 23.59], [5.524, 7.084, 17.488], [5.46, 0.704, 23.533], [7.17, 7.222, 18.954], [0.212, 8.444, 21.773], [2.374, 3.933, 16.523], [10.271, 6.419, 15.353], [8.958, 0.705, 23.537], [2.476, 8.675, 16.865], [8.962, 2.076, 22.062], [3.711, 9.912, 23.161], [0.243, 7.749, 19.211], [1.96, 8.766, 23.591], [3.721, 8.807, 18.553], [7.475, 2.137, 17.838], [7.212, 0.662, 21.577], [3.71, 8.438, 21.775], [1.948, 7.033, 19.912], [0.492, 8.507, 17.321], [9.97, 0.809, 16.047], [3.679, 7.849, 13.869], [0.21, 3.196, 21.77], [8.73, 5.806, 16.449], [4.539, 4.888, 18.723], [7.212, 8.439, 21.774], [8.958, 5.954, 23.534], [3.84, 6.742, 19.195], [8.918, 1.839, 20.018], [7.437, 5.233, 18.228], [5.461, 3.512, 23.587], [3.707, 5.911, 21.581], [0.13, 1.03, 19.408], [0.352, 2.48, 17.996], [7.208, 5.913, 21.579], [3.71, 3.189, 21.773], [5.458, 5.954, 23.537], [3.709, 4.661, 23.164], [8.962, 3.513, 23.59], [1.958, 2.078, 22.059], [10.282, 2.25, 12.078], [5.461, 8.763, 23.588], [7.211, 4.66, 23.162], [1.96, 5.955, 23.544], [7.4, 9.854, 15.897], [10.334, 10.834, 13.562], [2.8, 6.688, 17.333], [8.528, 1.351, 13.955], [8.227, 2.07, 11.932], [6.684, 3.295, 12.23], [6.515, 6.243, 12.384], [5.114, 0.676, 17.486], [0.932, 4.446, 17.814], [5.769, 2.081, 19.857], [2.647, 6.357, 12.936], [6.854, 10.36, 13.901], [7.457, 6.213, 14.932], [3.416, 1.215, 13.415], [5.66, 9.145, 17.008], [9.9, 8.947, 14.628], [9.232, 10.299, 18.492], [4.172, 5.231, 16.456], [2.312, 10.692, 17.484], [1.664, 1.816, 16.249]]}, "notes_on_the_results": {"known_limit": "Where our DFT code holds a lanthanide's 4f shell in the core, it uses pslibrary's PAW files with an added f projector. That projector was set by agreement with VASP, so a repeat in VASP isn't wholly independent. "}, "run_times": ["melt and quench of 2 cells with the learned potential PET-MAD, 64 runs (164 atoms): 1,989 to 6,169 s each on 4 vCPUs (AMD EPYC, Intel Xeon).", "r²SCAN relaxation in our DFT code, 128 runs (164 atoms): 141 to 1,187 s each on 16 vCPUs (AMD EPYC, Intel Xeon).", "HSE06 single point in our DFT code, 4 runs (164 atoms): 423 to 1,317 s each on 16 vCPUs (AMD EPYC, Intel Xeon)."]}